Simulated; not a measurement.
{"series": "Responses to fields and strains: ZnO with n Mg on cation sites, in a cell of 48 formula units, as a film at +2% strain", "what_changes": "the number n", "about": "These values are gathered from the members' own records, and the series may have further members that aren't given here. A pair of members is compared in the methods that have both. The methods disagree on it if two put it in opposite orders, each by more than any stated margin, and it's otherwise too close to tell if one is within that margin. Signs are counted likewise. A percentage is null where the mean size is within the margin. Agreement between methods doesn't show that they're right.", "quantities": [{"quantity": "the wurtzite phase's static permittivity along c", "methods_and_checks": ["DFT, for one domain at 0 K, from structures that the learned potential PET-MAD proposed. Each functional has its own relaxations. Against measurements, the static permittivity of stress-free cells in r²SCAN+rVV10 had errors of +12 to +18% (2 values) in ZnO and its alloys."], "members": [{"member": "n = 0 (Zn48O48)", "r²SCAN+rVV10": 10.07, "r²SCAN": 10.16, "PBEsol": 11.36, "LDA": 10.59}, {"member": "n = 8 (Zn40Mg8O48)", "r²SCAN+rVV10": 9.45, "r²SCAN": 9.52, "PBEsol": 10.43, "LDA": 9.79}, {"member": "n = 16 (Zn32Mg16O48)", "r²SCAN+rVV10": 8.96, "r²SCAN": 9.01, "PBEsol": 9.76, "LDA": 9.21}, {"member": "n = 24 (Zn24Mg24O48)", "r²SCAN+rVV10": 8.63, "r²SCAN": 8.62, "PBEsol": 9.31, "LDA": 8.86}, {"member": "n = 32 (Mg32Zn16O48)", "r²SCAN+rVV10": 8.44, "r²SCAN": 8.34, "PBEsol": 9.03, "LDA": 8.7}], "agreement": {"margin": 0.05, "all methods": {"on_each_member's_sign": {"agree": 5, "disagree": 0}, "on_each_pair's_order": {"agree": 10, "disagree": 0}}, "r²SCAN against r²SCAN+rVV10": {"on_each_member's_sign": {"agree": 5, "disagree": 0}, "on_each_pair's_order": {"agree": 10, "disagree": 0}, "mean_difference": 0.02, "mean_absolute_difference_as_percent_of_the_mean_size": 0.7, "mean_absolute_difference_in_changes_between_members_as_percent_of_their_mean_size": 11.3}, "PBEsol against r²SCAN+rVV10": {"on_each_member's_sign": {"agree": 5, "disagree": 0}, "on_each_pair's_order": {"agree": 10, "disagree": 0}, "mean_difference": 0.868, "mean_absolute_difference_as_percent_of_the_mean_size": 9.5, "mean_absolute_difference_in_changes_between_members_as_percent_of_their_mean_size": 41.7}, "LDA against r²SCAN+rVV10": {"on_each_member's_sign": {"agree": 5, "disagree": 0}, "on_each_pair's_order": {"agree": 10, "disagree": 0}, "mean_difference": 0.32, "mean_absolute_difference_as_percent_of_the_mean_size": 3.5, "mean_absolute_difference_in_changes_between_members_as_percent_of_their_mean_size": 16.4}}}, {"quantity": "the wurtzite phase's e33, in C/m²", "methods_and_checks": ["DFT, for one domain at 0 K, from structures that the learned potential PET-MAD proposed. Each functional has its own relaxations. Against measurements, the constants e of stress-free cells in r²SCAN+rVV10 had errors of +9 to +43% (3 values) in ZnO and its alloys."], "members": [{"member": "n = 0 (Zn48O48)", "r²SCAN+rVV10": 1.63, "r²SCAN": 1.57, "PBEsol": 1.53, "LDA": 1.6}, {"member": "n = 8 (Zn40Mg8O48)", "r²SCAN+rVV10": 1.74, "r²SCAN": 1.68, "PBEsol": 1.65, "LDA": 1.72}, {"member": "n = 16 (Zn32Mg16O48)", "r²SCAN+rVV10": 1.88, "r²SCAN": 1.8, "PBEsol": 1.79, "LDA": 1.88}, {"member": "n = 24 (Zn24Mg24O48)", "r²SCAN+rVV10": 2.08, "r²SCAN": 1.97, "PBEsol": 1.99, "LDA": 2.1}, {"member": "n = 32 (Mg32Zn16O48)", "r²SCAN+rVV10": 2.35, "r²SCAN": 2.19, "PBEsol": 2.24, "LDA": 2.41}], "agreement": {"margin": 0.015, "all methods": {"on_each_member's_sign": {"agree": 5, "disagree": 0}, "on_each_pair's_order": {"agree": 10, "disagree": 0}}, "r²SCAN against r²SCAN+rVV10": {"on_each_member's_sign": {"agree": 5, "disagree": 0}, "on_each_pair's_order": {"agree": 10, "disagree": 0}, "mean_difference": -0.094, "mean_absolute_difference_as_percent_of_the_mean_size": 4.9, "mean_absolute_difference_in_changes_between_members_as_percent_of_their_mean_size": 14.0}, "PBEsol against r²SCAN+rVV10": {"on_each_member's_sign": {"agree": 5, "disagree": 0}, "on_each_pair's_order": {"agree": 10, "disagree": 0}, "mean_difference": -0.096, "mean_absolute_difference_as_percent_of_the_mean_size": 5.0, "mean_absolute_difference_in_changes_between_members_as_percent_of_their_mean_size": 2.8}, "LDA against r²SCAN+rVV10": {"on_each_member's_sign": {"agree": 5, "disagree": 0}, "on_each_pair's_order": {"agree": 10, "disagree": 0}, "mean_difference": 0.006, "mean_absolute_difference_as_percent_of_the_mean_size": 1.3, "mean_absolute_difference_in_changes_between_members_as_percent_of_their_mean_size": 12.4}}}, {"quantity": "the wurtzite phase's d33 with its plane clamped, in pm/V", "methods_and_checks": ["DFT, for one domain at 0 K, from structures that the learned potential PET-MAD proposed. Each functional has its own relaxations. Against measurements, the constants d of stress-free cells in r²SCAN+rVV10 had errors of +71 to +122% (2 values) in ZnO and its alloys."], "members": [{"member": "n = 0 (Zn48O48)", "r²SCAN+rVV10": 9.01, "r²SCAN": 8.68, "PBEsol": 8.55, "LDA": 8.14}, {"member": "n = 8 (Zn40Mg8O48)", "r²SCAN+rVV10": 10.57, "r²SCAN": 10.16, "PBEsol": 10.13, "LDA": 9.7}, {"member": "n = 16 (Zn32Mg16O48)", "r²SCAN+rVV10": 12.85, "r²SCAN": 12.03, "PBEsol": 12.39, "LDA": 12.07}, {"member": "n = 24 (Zn24Mg24O48)", "r²SCAN+rVV10": 16.82, "r²SCAN": 15.24, "PBEsol": 16.17, "LDA": 16.31}, {"member": "n = 32 (Mg32Zn16O48)", "r²SCAN+rVV10": 24.63, "r²SCAN": 20.8, "PBEsol": 23.32, "LDA": 25.41}], "agreement": {"margin": 0.05, "all methods": {"on_each_member's_sign": {"agree": 5, "disagree": 0}, "on_each_pair's_order": {"agree": 10, "disagree": 0}}, "r²SCAN against r²SCAN+rVV10": {"on_each_member's_sign": {"agree": 5, "disagree": 0}, "on_each_pair's_order": {"agree": 10, "disagree": 0}, "mean_difference": -1.39, "mean_absolute_difference_as_percent_of_the_mean_size": 9.4, "mean_absolute_difference_in_changes_between_members_as_percent_of_their_mean_size": 21.8}, "PBEsol against r²SCAN+rVV10": {"on_each_member's_sign": {"agree": 5, "disagree": 0}, "on_each_pair's_order": {"agree": 10, "disagree": 0}, "mean_difference": -0.664, "mean_absolute_difference_as_percent_of_the_mean_size": 4.5, "mean_absolute_difference_in_changes_between_members_as_percent_of_their_mean_size": 5.1}, "LDA against r²SCAN+rVV10": {"on_each_member's_sign": {"agree": 5, "disagree": 0}, "on_each_pair's_order": {"agree": 10, "disagree": 0}, "mean_difference": -0.45, "mean_absolute_difference_as_percent_of_the_mean_size": 5.2, "mean_absolute_difference_in_changes_between_members_as_percent_of_their_mean_size": 9.8}}}, {"quantity": "the wurtzite phase's thickness coupling kt², in %", "methods_and_checks": ["DFT, for one domain at 0 K, from structures that the learned potential PET-MAD proposed. Each functional has its own relaxations. This quantity wasn't checked against measurements in ZnO."], "members": [{"member": "n = 0 (Zn48O48)", "r²SCAN+rVV10": 14.1, "r²SCAN": 13.2, "PBEsol": 11.5, "LDA": 12.2}, {"member": "n = 8 (Zn40Mg8O48)", "r²SCAN+rVV10": 18.1, "r²SCAN": 16.9, "PBEsol": 15.3, "LDA": 16.1}, {"member": "n = 16 (Zn32Mg16O48)", "r²SCAN+rVV10": 23.4, "r²SCAN": 21.4, "PBEsol": 20.4, "LDA": 21.7}, {"member": "n = 24 (Zn24Mg24O48)", "r²SCAN+rVV10": 31.4, "r²SCAN": 28.2, "PBEsol": 28.0, "LDA": 30.4}, {"member": "n = 32 (Mg32Zn16O48)", "r²SCAN+rVV10": 43.6, "r²SCAN": 38.1, "PBEsol": 39.5, "LDA": 44.3}], "agreement": {"margin": 0.15, "all methods": {"on_each_member's_sign": {"agree": 5, "disagree": 0}, "on_each_pair's_order": {"agree": 10, "disagree": 0}}, "r²SCAN against r²SCAN+rVV10": {"on_each_member's_sign": {"agree": 5, "disagree": 0}, "on_each_pair's_order": {"agree": 10, "disagree": 0}, "mean_difference": -2.56, "mean_absolute_difference_as_percent_of_the_mean_size": 9.8, "mean_absolute_difference_in_changes_between_members_as_percent_of_their_mean_size": 15.5}, "PBEsol against r²SCAN+rVV10": {"on_each_member's_sign": {"agree": 5, "disagree": 0}, "on_each_pair's_order": {"agree": 10, "disagree": 0}, "mean_difference": -3.18, "mean_absolute_difference_as_percent_of_the_mean_size": 12.2, "mean_absolute_difference_in_changes_between_members_as_percent_of_their_mean_size": 5.0}, "LDA against r²SCAN+rVV10": {"on_each_member's_sign": {"agree": 5, "disagree": 0}, "on_each_pair's_order": {"agree": 10, "disagree": 0}, "mean_difference": -1.18, "mean_absolute_difference_as_percent_of_the_mean_size": 5.6, "mean_absolute_difference_in_changes_between_members_as_percent_of_their_mean_size": 8.7}}}, {"quantity": "the wurtzite phase's C33, in GPa", "methods_and_checks": ["DFT, for one domain at 0 K, from structures that the learned potential PET-MAD proposed. Each functional has its own relaxations. Against measurements, the stiffness of stress-free cells in r²SCAN+rVV10 had errors of −19 to +14% (5 values) in ZnO and its alloys."], "members": [{"member": "n = 0 (Zn48O48)", "r²SCAN+rVV10": 181.0, "r²SCAN": 181.0, "PBEsol": 179.0, "LDA": 197.0}, {"member": "n = 8 (Zn40Mg8O48)", "r²SCAN+rVV10": 165.0, "r²SCAN": 166.0, "PBEsol": 162.0, "LDA": 177.0}, {"member": "n = 16 (Zn32Mg16O48)", "r²SCAN+rVV10": 147.0, "r²SCAN": 149.0, "PBEsol": 145.0, "LDA": 156.0}, {"member": "n = 24 (Zn24Mg24O48)", "r²SCAN+rVV10": 124.0, "r²SCAN": 129.0, "PBEsol": 123.0, "LDA": 129.0}, {"member": "n = 32 (Mg32Zn16O48)", "r²SCAN+rVV10": 95.0, "r²SCAN": 105.0, "PBEsol": 96.0, "LDA": 95.0}], "agreement": {"margin": 1.5, "all methods": {"on_each_member's_sign": {"agree": 5, "disagree": 0}, "on_each_pair's_order": {"agree": 10, "disagree": 0}}, "r²SCAN against r²SCAN+rVV10": {"on_each_member's_sign": {"agree": 5, "disagree": 0}, "on_each_pair's_order": {"agree": 10, "disagree": 0}, "mean_difference": 3.6, "mean_absolute_difference_as_percent_of_the_mean_size": 2.5, "mean_absolute_difference_in_changes_between_members_as_percent_of_their_mean_size": 11.3}, "PBEsol against r²SCAN+rVV10": {"on_each_member's_sign": {"agree": 5, "disagree": 0}, "on_each_pair's_order": {"agree": 10, "disagree": 0}, "mean_difference": -1.4, "mean_absolute_difference_as_percent_of_the_mean_size": 1.3, "mean_absolute_difference_in_changes_between_members_as_percent_of_their_mean_size": 4.2}, "LDA against r²SCAN+rVV10": {"on_each_member's_sign": {"agree": 5, "disagree": 0}, "on_each_pair's_order": {"agree": 10, "disagree": 0}, "mean_difference": 8.4, "mean_absolute_difference_as_percent_of_the_mean_size": 5.9, "mean_absolute_difference_in_changes_between_members_as_percent_of_their_mean_size": 18.3}}}]}